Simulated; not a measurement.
{"formula": "Li2BaMnV2O8", "space_group": "P-3", "property": "electronic permittivity and Born charges", "method": {"name": "HSE06 perturbation theory, with the ions held, on the structure from r²SCAN+U (U = 1.7 eV on Mn and 1 eV on V), in its magnetic order and averaged over that order's domains", "program": "dft", "known_error": "In our tests of HSE06 on 15 magnetic insulators, beside four in which it gave no value or didn't finish, the electronic permittivity was typically 6% from the measured one, and no crystal's mean error was much over 10%, except in two compounds of Eu, whose values were 20 and 51% too high."}, "notes": ["The indices and the reflectance, at normal incidence, hold well below the gap and above the vibrations, and the polarisability is by Clausius and Mossotti's relation. A single permittivity is a mean over directions, and the single index and the reflectance follow from the mean electronic permittivity. The principal indices are listed lowest first, and the birefringence is their spread.", "Tensors have x along a and y in the plane of a and b, and a Born tensor is that of the atom at its site's listed position, with a row for each direction of the field. An element's sites are numbered in the structure's order.", "The structure's stability wasn't tested in HSE06.", "The remaining notes are on the crystal's structure and ground state.", "In our tests on oxides of divalent Mn or Ni, the gap in r²SCAN with a U was mostly too narrow, by up to 1.8 eV.", "r²SCAN+U can choose the wrong magnetic order, or give one to a crystal that really has none."], "caution": "The crystal's structure or ground state is in some doubt; see the notes after the results.", "values": {"electronic_permittivity": 3.69, "refractive_index": 1.92, "principal_refractive_indices": [1.886, 1.939, 1.939], "birefringence": 0.053, "reflectance_below_the_gap": 0.1, "electronic_polarisability_Å3_per_formula_unit": 19.7, "electronic_permittivity_tensor": [[3.76, 0, 0], [0, 3.76, 0], [0, 0, 3.56]], "born_charges_e": [{"site": "Li", "mean": 1.17, "tensor": [[1.15, -0.22, 0], [0.22, 1.15, 0], [0, 0, 1.2]]}, {"site": "Ba", "mean": 2.7, "tensor": [[2.83, 0.2, 0], [-0.2, 2.83, 0], [0, 0, 2.45]]}, {"site": "Mn", "mean": 2.79, "tensor": [[2.68, 0.59, 0], [-0.59, 2.68, 0], [0, 0, 3.0]]}, {"site": "V", "mean": 3.61, "tensor": [[3.77, -0.43, 0], [0.43, 3.77, 0], [0, 0, 3.29]]}, {"site": "O1", "mean": -1.73, "tensor": [[-1.12, 0.03, 0], [-0.03, -1.12, 0], [0, 0, -2.94]]}, {"site": "O2", "mean": -1.93, "tensor": [[-1.33, -0.56, -0.14], [-0.71, -3.04, -0.62], [-0.13, -0.54, -1.43]]}]}, "structure": {"cell": {"a": 5.264, "c": 7.277}, "sites": [["Li", "2d", "1/3", "2/3", 0.261], ["Ba", "1a", 0, 0, 0], ["Mn", "1b", 0, 0, 0.5], ["V", "2d", "1/3", "2/3", 0.7528], ["O", "2d", "1/3", "2/3", 0.9855], ["O", "6g", 0.0353, 0.3397, 0.6847]], "relaxed_in": "r²SCAN+U (U = 1.7 eV on Mn and 1 eV on V)", "starting_structure": "a measured one from the Crystallography Open Database"}, "ground_state": {"method": "r²SCAN+U", "program": "dft", "energy_above_hull_meV_per_atom": 0, "magnetic_order": "antiferromagnetic", "kind_of_order_is_decided_in_this_method": false}, "notes_on_the_results": {"notes": ["The remaining notes are on the crystal's structure and ground state.", "The magnetic order is undecided, since the lowest states are too close to rank with confidence.", "The gap depends on the order: in r²SCAN+U and on the same k-points, another state, with a net moment of 5.0 μB per formula unit, has a gap that is 0.14 eV narrower."]}, "run_times": {"this_property": ["HSE06 single point (28 atoms, 12 k-points, spin-polarised): 39 s on 16 vCPUs (AMD EPYC).", "HSE06 DFPT permittivity and Born charges with their ground state (28 atoms, 12 k-points, further k-points of its own for the field's response, spin-polarised): 6.5 min on 32 vCPUs (AMD EPYC).", "Together these used 3.7 vCPU-hours."]}}